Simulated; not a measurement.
{"formula": "CH10AlFN2O6P2", "space_group": "Cmcm", "property": "point defect", "of": {"defect": "Cl on O's site", "site": ["O", "8g", 0.1652, 0.6086, 0.25]}, "method": {"name": "DD-RSH-CAM supercell at one k-point, with the atoms held where r²SCAN+rVV10 left them after a search in PBEsol, and corrected for its size", "program": "VASP 6.6.1, with our DFT code for the band gap and the permittivities, and pydefect 0.10.1 for the correction", "known_error": "Seventeen donors' levels were 0.19 eV from measured ones on average, but the six deeper than 0.1 eV were 0.4 off and the worst 1.7."}, "notes": ["Charges from +1 to −1 were calculated, in a supercell of 92 atoms whose images lie 9.1 Å apart. There, at one mean-value k-point, away from Γ, VASP relaxed 13 defect structures with PBEsol, and then, with r²SCAN+rVV10, the best at each charge that the defect held. A relaxation stops, often at its first step in the second functional, once it is predicted to gain under 4 meV more in the first or 8 meV in the second, and that gain is counted. One that runs out of steps may have up to 50 meV left. The size correction (after Kumagai and Oba) uses a static permittivity of 4.6 to 5.6 by axis. Of two sites it is on the one that is lowest at a charge of +1, by 0.30 eV in PBEsol. Its other charges were started only there, and on another site its levels may differ.", "In our tests on nine oxides of Zn, Cd or main-group metals, DD-RSH-CAM's gap was always wider than the measured one, by 0.7 eV on average. So this gap may be too wide, and levels may lie nearer one edge or both than is given.", "The remaining notes are on the crystal's structure and ground state.", "The gap in r²SCAN+rVV10 is typically 20 to 30% too narrow, by our tests."], "caution": "Some of these results are doubtful; see the notes after them.", "structure": {"cell": {"a": 16.613, "b": 7.374, "c": 7}, "sites": [["N", "8g", 0.1782, 0.238, 0.25], ["H", "8f", 0, 0.5167, 0.6261], ["H", "8g", 0.1764, 0.3792, 0.25], ["H", "8g", 0.2373, 0.1919, 0.25], ["H", "16h", 0.1477, 0.1944, 0.1301], ["Al", "4a", 0, 0, 0], ["C", "4c", 0, 0.5726, 0.25], ["P", "8g", 0.0885, 0.7166, 0.25], ["O", "8g", 0.1652, 0.6086, 0.25], ["O", "16h", 0.0807, 0.1639, 0.5701], ["F", "4c", 0, 0.0935, 0.25]], "relaxed_in": "r²SCAN+rVV10", "starting_structure": "a measured one from the Crystallography Open Database"}, "values": {"host_band_gap_eV": 10.11, "stable_charges": [1, -1], "transition_levels": [{"charges": "+1/-1", "above_valence_band_eV": 6.52, "below_conduction_band_eV": 3.59}]}, "ground_state": {"method": "r²SCAN+rVV10", "program": "our DFT code", "energy_above_hull_meV_per_atom": 0, "magnetic_order": "none"}, "notes_on_the_results": {"notes": ["VASP then ran DD-RSH-CAM on three of the defect's structures and on the perfect cell, with the atoms held. Those are the states that were stable in r²SCAN or might become so, and the hybrid hasn't tested any other charge. The valence-band top is the perfect cell's highest level, moved by r²SCAN's step from its k-point to the true top, and the gap of 10.1 eV is DD-RSH-CAM's by our DFT code. DD-RSH-CAM's share of exact exchange falls from 100% at short range to 43% at long range, which is the inverse of the crystal's electronic permittivity, and is half way between at 0.4 Å.", "As the Fermi level rises through the gap, the defect's charge goes from +1 to −1. (+1/−1) lies 6.52 eV above the valence-band top and 3.59 eV below the conduction-band bottom. It takes more than one electron at once (negative U), and there the charge 0 lies 0.27 eV higher.", "Counting from the valence-band top, the study from r²SCAN+rVV10's energies, in HSE06's gap of 7.3 eV, has (+1/−1) at 4.39 eV. That puts (+1/−1) 2.95 eV below HSE06's conduction-band bottom.", "At a charge of +1, it has 1 P at 2.01 Å and 1 H at 2.19 Å, where O had 1 P at 1.50 Å and 2 H at 1.70 to 1.73 Å (of which 1 H is now 2.69 Å away), and lies 0.5 Å off the site, and 2 H atoms have moved 1.5 to 1.6 Å away from the defect's site. At a charge of −1, it has 2 H at 1.96 to 2.00 Å, where O had 1 P at 1.50 Å and 2 H at 1.70 to 1.73 Å (of which 1 P is now 3.32 Å away), and lies 2.1 Å off the site.", "At a charge of −1, DD-RSH-CAM leaves a force of 1.6 eV/Å, net of any in the perfect cell, on an atom, so that state might gain up to some tenths of an eV by relaxing.", "At a charge of −1 it has moved so far that it is really an interstitial beside a vacancy. Only the nearest neighbours are listed, so longer bonds may be left out."]}, "run_times": {"this_property": ["Our DFT code, r²SCAN DFPT permittivity and Born charges with their ground state (46 atoms, 24 k-points, further k-points of its own for the field's response): 17 s on 16 vCPUs (AMD EPYC).", "Our DFT code, RPA@r²SCAN dielectric matrix at one q-point with its ground state (46 atoms, 4 k-points, 1,789 empty bands, 150 eV screening cutoff): 2.7 min on 16 vCPUs (Intel Xeon).", "Our DFT code, DD-RSH-CAM single point (46 atoms, 3×3×3 k-mesh): 86 s on 16 vCPUs (Intel Xeon).", "Our DFT code, DD-RSH-CAM's screened stand-in single point with band energies (46 atoms, 3×3×3 k-mesh, bands at 2 k-points): 2.0 min on 16 vCPUs (Intel Xeon).", "Our DFT code, r²SCAN single point (46 atoms, 24 k-points): 11 s on 4 vCPUs (AMD EPYC).", "Our DFT code, r²SCAN single point (46 atoms, 90 k-points): 11 s on 16 vCPUs (AMD EPYC).", "Our DFT code, r²SCAN single point with band energies, 2 runs (46 atoms, 24 k-points): 8 s (bands at 18 k-points) and 11 s (bands at 33 k-points) on 16 vCPUs (AMD EPYC).", "Our DFT code, HSE06 single point with band energies (46 atoms, 3×3×3 k-mesh, bands at 2 k-points): 2.1 min on 16 vCPUs (AMD EPYC).", "Our DFT code, r²SCAN single point with band energies (46 atoms, 48 k-points, bands at 4 k-points): 8 s on 16 vCPUs (AMD EPYC).", "Our DFT code, r²SCAN DFPT Γ-point phonons, permittivity and Born charges with their ground state (46 atoms, 24 k-points, further k-points of its own for the field's response): 65 s on 16 vCPUs (AMD EPYC).", "pydefect, finite-size charge corrections, 16 runs: 2 to 3 s each on 4 vCPUs, summing to 36 s.", "Its runs, timed or not, include those on the perfect crystal, and the semilocal search for the defect's structures."]}}